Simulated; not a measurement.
{"formula": "Na3Ce2MnS6", "space_group": "C2/m", "property": "orbital make-up of the electronic states", "method": {"name": "r²SCAN, with Löwdin's projections of the states", "program": "our DFT code", "known_error": "In our tests on 61 crystals, our DFT code and VASP agreed within 0.05 eV on a centre and 1 point on a share nine times in ten, but another choice of orbitals often changes a share by 10 to 60% of itself, and typically moves a centre by 0.1 eV, or by 0.3 for an early metal's d and 0.7 for a metal's p."}, "notes": ["Our DFT code projects the states on free atoms' orbitals, made orthogonal by Löwdin's method, and our own script averages over energy, so counts and shares are approximate.", "A shell's centre is the mean energy of the middle 80% of its filled states, over all its element's atoms, and its marks are the means around their 10% and 90% points. Its count includes its share of the bonds, so a formally empty shell has one too.", "Energies are from the Fermi level, and states are counted down to −12 eV, or −17 for Ce 5d and S 3p. A shell may have gaps between its marks, so its centre is a mean and needn't be a level. Weight in a distant band can pull a mark far out, and the centre too.", "Densities of states are of both spins, and are converged to about 5%, except beside narrow peaks and in dips. Those at the Fermi level are averaged over about 0.1 eV, so beside a steep edge they take in its tail.", "Most metals' empty p shells aren't projected on, so their neighbours' counts and shares take in part of that weight.", "The d shell of Ce is wide enough to take in part of the neighbours' states, so its weight in the filled states and at the Fermi level can be too high.", "These states are calculated without spin–orbit coupling, which would split Ce 4f.", "The remaining notes are on the crystal's structure and ground state.", "r²SCAN leaves the 4f electron of trivalent Ce at the Fermi level, which can make an insulator a metal. A partly filled 4f shell has several states in r²SCAN, and a calculation can end in one that is up to 0.1 eV per atom above the lowest.", "Without a U, r²SCAN can turn an insulating sulfide or selenide with moments into a metal, as r²SCAN did GaV₄S₈ in our tests, though most such metals had no gap in HSE06 either.", "r²SCAN can give a metal moments that are too large, or that the real one lacks, and can choose the wrong order."], "caution": "The crystal's structure or ground state is in some doubt; see the notes after the results.", "structure": {"cell": {"a": 6.914, "b": 11.949, "c": 6.99, "beta": 109.23}, "sites": [["Na", "2a", 0, 0, 0], ["Na", "4g", 0, 0.335, 0], ["Ce", "4h", 0, 0.1671, 0.5], ["Mn", "2d", 0, 0.5, 0.5], ["S", "4i", 0.2531, 0, 0.7257], ["S", "8j", 0.2371, 0.3385, 0.7274]], "relaxed_in": "r²SCAN", "starting_structure": "a calculated one from the Alexandria database"}, "values": {"filled_shells": {"Ce 5d": {"electrons_per_atom": 2.0, "centre_eV": null, "lower_mark_eV": null, "upper_mark_eV": -2.1}, "Ce 4f": {"electrons_per_atom": 1.1, "centre_eV": -0.92, "lower_mark_eV": -2.4, "upper_mark_eV": 0.0}, "Mn 3d": {"electrons_per_atom": 5.3, "centre_eV": -3.09, "lower_mark_eV": -4.0, "upper_mark_eV": -1.2}, "S 3p": {"electrons_per_atom": 4.9, "centre_eV": -2.58, "lower_mark_eV": -3.9, "upper_mark_eV": -1.5}}, "states_at_the_fermi_level_per_eV_per_atom": 0.86, "mean_states_per_eV_per_atom_in_ranges_from_the_fermi_level": {"−1.5 to 0 eV": 0.19, "−0.3 to 0 eV": 0.28, "0 to 0.3 eV": 0.28, "0 to 1.5 eV": 1.33}, "shares_at_the_fermi_level_percent": {"Ce 4f": 99}, "states_at_the_fermi_level_per_eV_per_atom_of_its_element": {"Ce 5d": 0.006, "Ce 4f": 5.11, "Mn 3d": 0.006, "S 3p": 0.005}}, "ground_state": {"method": "r²SCAN", "program": "our DFT code", "energy_above_hull_meV_per_atom": 16, "magnetic_order": "ferromagnetic", "kind_of_order_is_decided_in_this_method": false}, "notes_on_the_results": {"notes": ["Part of Ce 5d lies far down, among the s bands, which pull its lower mark down to −12.3 eV, and can pull its centre too, which comes out at −4.20 eV, so neither is given as a value.", "Within 1.5 eV of the Fermi level the density of states, per eV and atom and averaged over about 0.1 eV, is highest (4.74) at +1.20 eV. It stays above half of that from +1.07 to +1.33 eV. Unaveraged, it is under 0.002, as in a gap or a very light band, from about −0.57 to −0.07 eV.", "The remaining notes are on the crystal's structure and ground state.", "The magnetic order is undecided, since the states that were compared may fill their orbitals differently.", "The ground state's Fermi level lies less than 0.1 eV above a gap of about 0.5 eV, with 1 electron between them for every 12 atoms, and less than 0.1 eV below a gap of about 0.6 eV, with 1 hole between them for every 12 atoms."]}, "run_times": {"this_property": ["Our DFT code, r²SCAN single point with density of states (12 atoms, 7×7×7 k-mesh, 1,440-point k-mesh for the density of states, spin-polarised): 2.4 min on 16 vCPUs (Intel Xeon)."]}}